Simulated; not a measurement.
{"formula": "Ba5In2Sn5", "space_group": "C2/m", "property": "relaxed structure and formation energy", "method": {"name": "r²SCAN", "program": "dft", "known_error": "On alloys and other crystals with few anions or none in our tests, it missed measured formation enthalpies by 0.05 eV per atom and volumes by 1.5% on average. Its competing phases and elements may have used any of our builds. Put on one zero, their energies agreed within 0.13 meV per atom in nine of ten, but about one magnetic run in fifty ended in another state."}, "notes": ["A learned potential took the relaxation's first steps, and DFT finished it. No distortion of lower symmetry was looked for, except any that an order of spins or orbitals brings, so the crystal may be unstable against one.", "The values with spin–orbit coupling rest on a further run, with no atom moved. All the others leave it out.", "The hull is built from a list of measured and predicted phases of these elements, in the same method. Most of those were relaxed by a learned potential and then loosely by DFT, which in a few left the potential's cell as it was.", "The states at the Fermi level are averaged over about 0.1 eV.", "A label such as Ba1 counts that element's sites, in the structure's order.", "The formation energy is relative to bcc Ba, tetragonal In and grey Sn.", "Our list of phases has no other structure of this formula, so none was compared.", "r²SCAN puts grey tin, the reference for Sn, about 0.1 eV per atom too far below white tin, the metal (against the real difference in Mehl et al., arXiv:2010.07168). So a metal's formation energy can be about 0.1 eV too high for each Sn atom, as our fit to measured intermetallics also finds, with a wide scatter. That changes its energy above the hull only where elemental Sn is a competing phase."], "values": {"formation_energy_eV_per_atom": -0.66, "energy_above_hull_meV_per_atom": 114, "cohesive_energy_eV_per_atom": 3.27, "band_gap_eV": 0.0, "states_at_fermi_level_per_eV_per_atom": 0.19, "unenhanced_sommerfeld_coefficient_mJ_per_K2_per_mol_of_atoms": 0.44, "density_g_per_cm3": 5.71, "volume_Å3_per_atom": 36.6, "magnetic_order": "none", "formation_energy_with_spin_orbit_eV_per_atom": -0.664, "band_gap_with_spin_orbit_eV": 0.0, "states_at_fermi_level_with_spin_orbit_per_eV_per_atom": 0.19, "dimensions_of_bonding": 3, "is_polar": false, "nearest_neighbours_Å": {"In–Sn": 2.94, "Sn–Sn": 3.34, "Ba–In": 3.43, "Ba–Sn": 3.52}, "neighbours": {"Ba1": "6 Sn (2 at 3.76 and 4 at 3.84 Å), 4 In at 3.99 Å and 2 Ba at 4.26 Å", "Ba2": "3 In (2 at 3.43 and 1 at 3.53 Å), 7 Sn (4 at 3.55, 2 at 3.59 and 1 at 3.62 Å) and 3 Ba (1 at 3.81, 1 at 4.04 and 1 at 4.26 Å)", "Ba3": "7 Sn at 3.52 to 4.10 Å, 4 Ba (1 at 3.81, 1 at 4.04 and 2 at 4.47 Å) and 1 In at 3.90 Å", "In": "4 Sn (1 at 2.94, 2 at 3.10 and 1 at 3.29 Å) and 6 Ba at 3.43 to 3.99 Å", "Sn1": "4 Sn (2 at 3.34 and 2 at 3.63 Å) and 8 Ba (4 at 3.55 and 4 at 4.10 Å)", "Sn2": "3 In (2 at 3.10 and 1 at 3.29 Å), 1 Sn at 3.34 Å and 6 Ba at 3.55 to 3.76 Å", "Sn3": "1 In at 2.94 Å, 7 Ba at 3.52 to 3.84 Å and 1 Sn at 3.63 Å"}, "lowest_mixture_of_other_formulas": [{"formula": "BaSn", "space_group": "Cmcm", "share_of_atoms": 0.5, "formation_energy_eV_per_atom": -0.846, "structure_is_from": "the Materials Project"}, {"formula": "BaInSn", "space_group": "P6_3/mmc", "share_of_atoms": 0.5, "formation_energy_eV_per_atom": -0.702, "structure_is_from": "OQMD"}], "energy_above_that_mixture_meV_per_atom": 114}, "structure": {"cell": {"a": 17.692, "b": 5.287, "c": 12.392, "beta": 130.73}, "sites": [["Ba", "2a", 0, 0, 0], ["Ba", "4i", 0.0832, 0, 0.4094], ["Ba", "4i", 0.1987, 0, 0.8178], ["In", "4i", 0.3454, 0, 0.6823], ["Sn", "2d", 0, 0.5, 0.5], ["Sn", "4i", 0.261, 0, 0.3546], ["Sn", "4i", 0.4383, 0, 0.1571]], "relaxed_in": "r²SCAN", "before_relaxation": {"source": "a calculated one from the Alexandria database", "space_group": "C2/m", "cell": {"a": 17.703, "b": 5.332, "c": 12.319, "beta": 130.17}, "sites": [["Ba", "2a", 0, 0, 0], ["Ba", "4i", 0.0852, 0, 0.4106], ["Ba", "4i", 0.1995, 0, 0.8215], ["In", "4i", 0.3453, 0, 0.6862], ["Sn", "2d", 0, 0.5, 0.5], ["Sn", "4i", 0.2623, 0, 0.352], ["Sn", "4i", 0.4386, 0, 0.1582]]}}, "notes_on_the_results": {"notes": ["No moments survive from a start with parallel spins.", "It has no gap, as the valence and conduction bands overlap, by at least 0.43 eV.", "With spin–orbit coupling it has no gap, as the valence and conduction bands overlap by at least 0.37 eV. Without it there is none, as they overlap by at least 0.43 eV. The two overlaps come from different k-points, so a change in them needn't all be the coupling's."]}, "run_times": {"relaxation_and_ground_state": ["The learned potential PET-MAD, first guess at the structure, which DFT may not use (12 atoms): 17 s on 4 vCPUs (AMD EPYC).", "r²SCAN single point, 2 runs (12 atoms): 19 s (81 k-points, light settings) and 28 s (24 k-points, spin-polarised) on 4 vCPUs (Intel Xeon).", "r²SCAN single point (12 atoms, 81 k-points, spin-polarised, light settings): 14 s on 16 vCPUs (Intel Xeon).", "r²SCAN relaxation, 2 runs (12 atoms): 24 s (108 k-points, 6 steps) and 29 s (225 k-points, 4 steps) on 16 vCPUs (Intel Xeon).", "r²SCAN single point with band energies, 3 runs (12 atoms, 120 k-points): from 15 s (bands at 25 k-points) to 43 s (bands at 168 k-points) on 16 vCPUs (Intel Xeon), summing to 75 s.", "r²SCAN single point with density of states (12 atoms, 60 k-points, 480-point k-mesh for the density of states): 16 s on 16 vCPUs (Intel Xeon).", "r²SCAN+SOC single point with density of states (12 atoms, 60 k-points, 480-point k-mesh for the density of states): 52 s on 16 vCPUs (AMD EPYC).", "r²SCAN+SOC single point with band energies (12 atoms, 60 k-points, bands at 13 k-points): 29 s on 16 vCPUs (Intel Xeon).", "Together these used 68 vCPU-minutes."]}}